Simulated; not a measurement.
{"step": "AlI3* + NiCl2* → AlClI3* + NiCl*", "face": "NiAl(100)", "about": "Part of a network of reactions for the thermal atomic layer deposition of NiAl on itself. The slab was cut from the crystal at rev-vdW-DF2's lattice (a = 2.881 Å), and is 8.6 Å thick, with its lowest 57% of atoms held and Al outermost. In rev-vdW-DF2 its surface energy is 26% above that of the lowest face that was tried, (110), at chemical potentials midway between those of the film's equilibria with its two neighbouring solids. In rev-vdW-DF2's tests of this slab with Cl, CO and an adatom, a finer k-mesh than the energies' moved an energy of adsorption by up to 0.02 eV (1.4%), a wider cell (where the site was the same) by 0.007 eV (0.4%), and more held layers by 0.03 eV (1.9%), where the percentages are of those energies' mean size.", "method": "Plane-wave PAW DFT in our DFT code. rev-vdW-DF2 made the structures and vibrations, from starts that learned potentials proposed, and r²SCAN+rVV10, optB88-vdW and RPBE are single points on those structures. optB88-vdW is close kin to rev-vdW-DF2, so their agreement shows little, and RPBE has no dispersion, so it binds large fragments too weakly. A star marks what is adsorbed. Each fragment is alone in its cell on a clean face, where a film that grows is crowded and rough. Energies are electronic, with no zero-point energy unless they say so. The slab is Al48Ni36, with its lowest 48 atoms held, in a cell of 1.00 nm² by 27.5 Å, with a dipole correction. Its k-mesh is 2×2 shifted for structures and 3×3 shifted for energies, which are extrapolated from a Gaussian smearing of 0.2 eV. Each energy had a search for lower electronic states. rev-vdW-DF2's also tested for a magnet, and the other methods have spin only where it found one. Wavenumbers are with the slab held still, so by the reduced mass the stretch of a bond to one of its atoms is too low, by up to about half where that atom is much the lighter. Reactants and products are each at their lowest found, and apart, from runs that aren't among those timed here. For a metal complex that any cycle doses, a whole silane, H2, O2, O3 and N2O, that is only among the forms in which it lands from the gas. Atoms count as bonded within 1.22 times the sum of their covalent radii plus 0.1 Å, and hollows of different stacking aren't told apart.", "search": "The learned potential PET-MAD began 36 scans and 80 guesses with the bonds half made, and refined the lowest, which it also tried at 24 other places. Another learned potential climbed from 32 copies of the lowest tops. DFT tried 2 of the lowest paths, and a lower one may exist. Moves between sites and conformers are taken to be faster than the step. One calculator jumped between all these structures, which is the likely cause of any warning on its trajectory's energy.", "known_errors": ["Against 15 barriers of small molecules on Ru, Rh, Ir and NiAl, derived from measurements (three are those of functionals that match molecular beams, one of them RPBE), the mean absolute error was 0.41 eV (46% of the mean size) in rev-vdW-DF2, 0.50 (55%) in r²SCAN+rVV10, 0.35 (39%) in optB88-vdW and 0.16 (18%) in RPBE. On average rev-vdW-DF2 put the 7 from the gas 0.56 eV (77%) too low, the 5 splittings on the surface 0.29 eV (31%) too low and the 3 recombinations 0.28 eV (22%) too high. In rev-vdW-DF2, 29 differences between them of over 0.2 eV (0.87 on average) were 58% off, and 86% had the right sign. So rev-vdW-DF2 missed our pass mark (0.2 eV and 25%, with differences under 50% off and 85% right in sign). RPBE met it. Trends between faces are barely tested. No measured case had a halogen, a precursor or a large ligand, or was on Mo or a silicide.", "In all 26 whole reactions that were checked against tabulated enthalpies (of metal halides, carbonyls and RuO₄), all four methods put the way from the gaseous precursor to the film too far uphill, by a mean 1.6 to 1.9 eV a molecule (47% to 57% of the mean size). Their spread doesn't show this error, and how it's shared among the steps is unknown.", "A random 162 steps were searched again on PET-MAD alone, about three times as hard and from another seed. In rev-vdW-DF2 its top was over 0.1 eV lower (about 14% of a typical barrier) in 24, and that much higher in 11. Only 10 of the lower ones were converged saddles that lead to the products, and those were at most 0.5 eV lower.", "As a test of the program alone, VASP made r²SCAN+rVV10 single points on the same structures for 1099 steps of smaller fragments without spin. Its barriers differed from our DFT code's by a mean 0.004 eV (0.6% of their mean size), and by at most 0.03."], "outcome": "The top is a saddle that was converged on DFT's forces, with a negative curvature along its mode. DFT relaxations from its two sides gave the structures before and after it. Those could stop at 0.05 eV/Å, so either may be a shelf and no true minimum.", "top_above_the_reactants_eV": {"rev-vdW-DF2": 0.48, "r²SCAN+rVV10": 0.47, "optB88-vdW": 0.45, "RPBE": 0.71, "range": "0.26 eV, 49% of their mean size (0.03 eV without RPBE)"}, "reaction_energy_eV": {"rev-vdW-DF2": -0.21, "r²SCAN+rVV10": -0.15, "optB88-vdW": -0.24, "RPBE": -0.16, "range": "0.09 eV, 47% of their mean size (0.09 eV without RPBE)", "signs": "agree"}, "rates": {"about": "By transition-state theory, at kT/h over the highest in free energy of the top and the two sides, with no tunnelling, diffusion or count of equivalent paths. Where two fragments meet, a constant is per site, and is to be multiplied by both coverages. The adsorbate's atoms vibrate harmonically on a rigid slab, with imaginary modes and those under 50 cm⁻¹ raised to that, which understates the entropy of what is loosely bound.", "°C": [200, 300, 400], "forward": {"rev-vdW-DF2_zero_point_change_to_the_top_eV": 0.0, "rev-vdW-DF2_prefactor_over_the_top_at_300_°C_per_s": "1.3e+12", "log10_rate_constant_per_s": {"rev-vdW-DF2": [7.0, 7.9, 8.5], "r²SCAN+rVV10": [7.1, 8.0, 8.6], "optB88-vdW": [7.3, 8.1, 8.7], "RPBE": [4.5, 5.8, 6.8], "range": [2.8, 2.3, 1.9], "range_without_RPBE": [0.3, 0.2, 0.2]}}, "backward": {"rev-vdW-DF2_zero_point_change_to_the_top_eV": 0.0, "rev-vdW-DF2_prefactor_over_the_top_at_300_°C_per_s": "9.8e+11", "log10_rate_constant_per_s": {"rev-vdW-DF2": [4.6, 5.9, 6.8], "r²SCAN+rVV10": [5.4, 6.5, 7.3], "optB88-vdW": [4.6, 5.9, 6.8], "RPBE": [2.6, 4.2, 5.4], "range": [2.8, 2.3, 1.9], "range_without_RPBE": [0.8, 0.6, 0.5]}}}, "in_rev-vdW-DF2": {"apart": {"AlI3*": "Al to 1 Al; I to 1 Al (×3)", "NiCl2*": "Ni to 4 Al and 1 Ni; Cl to 1 Al (×2)", "AlClI3*": "Al to 1 Al; Cl to 1 Al; I to 1 Al (×3)", "NiCl*": "Ni to 4 Al and 1 Ni; Cl to 1 Al"}, "along_the_path": {"before": {"eV_against_the_top_on_the_structures_mesh": -0.26, "parting_Ni5–Cl6_Å": 2.37, "forming_Al1–Cl6_Å": 3.53, "bonded": "Al to 1 Al; I to 1 Al (×3); Ni to 4 Al and 1 Ni; Cl to 1 Al (×2)"}, "top": {"eV_against_the_top_on_the_structures_mesh": 0.0, "parting_Ni5–Cl6_Å": 3.05, "forming_Al1–Cl6_Å": 2.24, "bonded": "Al to 1 Al; I to 1 Al (×3); Ni to 4 Al and 1 Ni; Cl to 1 Al"}, "after": {"eV_against_the_top_on_the_structures_mesh": -0.55, "parting_Ni5–Cl6_Å": 5.11, "forming_Al1–Cl6_Å": 2.13, "bonded": "Al to 1 Al; I to 2 Al; I to 1 Al (×2); Ni to 4 Al and 1 Ni; Cl to 1 Al"}}, "at_the_top": {"bonds_to_the_slab_Å": {"Al1–Al(s)": [2.48], "I2–Al(s)": [2.69], "I3–Al(s)": [2.69], "I4–Al(s)": [2.67], "Ni5–Al(s)": [2.36, 2.4, 2.43, 2.43], "Ni5–Ni(s)": [2.75], "Cl7–Al(s)": [2.32]}, "own_bonds_Å": {"Al1–I2": 2.96, "Al1–I3": 2.98, "Al1–I4": 3.08, "Al1–Cl6": 2.24, "Ni5–Cl7": 2.24}, "bader_charge_e": -3.83, "bader_charges_e": {"Al1": 0.88, "I2": -0.68, "I3": -0.69, "I4": -0.67, "Ni5": -1.17, "Cl6": -0.8, "Cl7": -0.71}, "work_function_eV": {"clean": 4.22, "with_it": 4.61}, "d_band_centre_of_the_bonded_atoms_when_clean_eV": -1.98, "largest_move_of_a_slab_atom_Å": 0.12, "wavenumbers_cm-1": "62i 23 32 42 49 56 70 75 81 99 104 112 130 136 141 145 156 180 265 298 367", "structure_Å": "Al1 0.00 0.00 2.36; I2 -1.98 -2.17 2.70; I3 1.43 2.59 2.68; I4 -2.57 1.68 2.69; Ni5 2.65 -3.51 1.29; Cl6 1.84 -1.11 2.99; Cl7 0.83 -4.33 2.31; Al(s) -0.17 0.09 -0.12; Al(s) -1.79 -2.26 0.02; Al(s) 1.42 2.47 0.00; Al(s) -2.54 1.71 0.02; Ni(s) 2.59 -3.49 -1.46; Al(s) 0.61 -3.94 0.03; Al(s) 3.06 -5.46 -0.07; Al(s) 2.25 -1.50 -0.01; Al(s) 4.63 -3.12 0.06"}}, "notes": ["Past the top further bonds part, to give AlClI2* + NiCl* + I*, so the path doesn't end at the equation's products, and any backward rate follows only from detailed balance."], "run_times": ["a search for a fragment's poses with the learned potential PET-MAD (88 atoms): 903 s on 16 vCPUs (Intel Xeon).", "a search for a step's saddles with the learned potential PET-MAD (91 atoms): 2,385 s on 16 vCPUs (Intel Xeon).", "rev-vdW-DF2 search for a saddle and its ends in our DFT code, with the learned potential PET-MAD choosing the steps (91 atoms): 849 s on 16 vCPUs (AMD EPYC).", "rev-vdW-DF2 relaxation of a slab in our DFT code (84 atoms): 53 s on 16 vCPUs (Intel Xeon).", "rev-vdW-DF2 single point on a slab in our DFT code, with a search for lower electronic states, 3 runs (84 to 91 atoms): 37 to 319 s each on 16 vCPUs (AMD EPYC, Intel Xeon).", "r²SCAN+rVV10 single point on a slab in our DFT code, with a search for lower electronic states, 2 runs (84 to 91 atoms): 130 to 211 s each on 16 vCPUs (AMD EPYC).", "optB88-vdW single point on a slab in our DFT code, with a search for lower electronic states, 2 runs (84 to 91 atoms): 73 to 127 s each on 16 vCPUs (Intel Xeon).", "RPBE single point on a slab in our DFT code, with a search for lower electronic states, 2 runs (84 to 91 atoms): 37 to 44 s each on 16 vCPUs (AMD EPYC, Intel Xeon).", "searches for saddles and their ends with a learned potential, and not DFT (91 atoms): 19 s on one shared H100.", "rev-vdW-DF2 force constants of an adsorbate by finite differences in our DFT code, 2 runs (91 atoms): 188 to 717 s each on 16 vCPUs (AMD EPYC, Intel Xeon)."]}